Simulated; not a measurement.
{"formula": "YNi2RhB", "space_group": "P4/mmm", "property": "relaxed structure and formation energy", "method": {"name": "r²SCAN", "program": "dft", "known_error": "On magnetic metals in our tests, it missed measured formation enthalpies by 0.08 eV per atom and volumes by 2% on average. Its competing phases and elements may have used any of our builds. Put on one zero, their energies agreed within 0.13 meV per atom in nine of ten, but about one magnetic run in fifty ended in another state."}, "notes": ["A learned potential took the relaxation's first steps, and DFT finished it. No distortion of lower symmetry was looked for, except any that an order of spins or orbitals brings, so the crystal may be unstable against one.", "The hull is built from a list of measured and predicted phases of these elements, in the same method. Most of those were relaxed by a learned potential and then loosely by DFT, which in a few left the potential's cell as it was.", "In our tests the cohesive energies of 22 transition metals missed by 0.4 eV per atom on average, and a compound carries its elements' errors in proportion.", "The states at the Fermi level are averaged over about 0.1 eV.", "Our list of phases has no other structure of this formula, so none was compared."], "caution": "Some of these results are doubtful; see the notes after them.", "structure": {"cell": {"a": 4.017, "c": 4.14}, "sites": [["Y", "1a", 0, 0, 0], ["Ni", "2e", 0, 0.5, 0.5], ["Rh", "1c", 0.5, 0.5, 0], ["B", "1d", 0.5, 0.5, 0.5]], "relaxed_in": "r²SCAN", "before_relaxation": {"source": "a calculated one from the Alexandria database", "space_group": "P4/mmm", "cell": {"a": 4.052, "c": 4.178}, "sites": [["Y", "1a", 0, 0, 0], ["Ni", "2e", 0, 0.5, 0.5], ["Rh", "1c", 0.5, 0.5, 0], ["B", "1d", 0.5, 0.5, 0.5]]}}, "values": {"formation_energy_eV_per_atom": -0.526, "energy_above_hull_meV_per_atom": 94, "cohesive_energy_eV_per_atom": 5.54, "band_gap_eV": 0.0, "states_at_fermi_level_per_eV_per_atom": 0.58, "unenhanced_sommerfeld_coefficient_mJ_per_K2_per_mol_of_atoms": 1.37, "density_g_per_cm3": 7.96, "volume_Å3_per_atom": 13.36, "magnetic_order": "antiferromagnetic", "kind_of_order_is_decided_in_this_method": false, "net_moment_μB_per_formula_unit": 0.0, "dimensions_of_bonding": 3, "is_polar": false, "nearest_neighbours_Å": {"Ni–B": 2.01, "Rh–B": 2.07, "Y–Rh": 2.84}, "neighbours": {"Y": "4 Rh at 2.84 Å and 8 Ni at 2.88 Å [cuboctahedron]", "Ni": "2 B at 2.01 Å (180° apart), 4 Ni at 2.84 Å, 4 Y at 2.88 Å and 4 Rh at 2.88 Å", "Rh": "2 B at 2.07 Å (180° apart), 4 Y at 2.84 Å and 8 Ni at 2.88 Å", "B": "4 Ni at 2.01 Å and 2 Rh at 2.07 Å [BNi₄Rh₂ octahedron]"}, "lowest_mixture_of_other_formulas": [{"formula": "YNiRh2B", "space_group": "P4/mmm", "share_of_atoms": 0.444, "formation_energy_eV_per_atom": -0.741, "structure_is_from": "OQMD"}, {"formula": "YNi4B", "space_group": "P6/mmm", "share_of_atoms": 0.4, "formation_energy_eV_per_atom": -0.464, "structure_is_from": "the Materials Project"}, {"formula": "YNi2B2", "space_group": "C2/c", "share_of_atoms": 0.111, "formation_energy_eV_per_atom": -0.594, "structure_is_from": "the Materials Project"}, {"formula": "YRh", "space_group": "Pm-3m", "share_of_atoms": 0.044, "formation_energy_eV_per_atom": -0.874, "structure_is_from": "the Materials Project"}], "energy_above_that_mixture_meV_per_atom": 94}, "notes_on_the_results": {"notes": ["The formation energy is relative to hcp Y (ferromagnetic in r²SCAN, unlike the real metal; the moments lower that metal by about 40 meV per Y atom), ferromagnetic fcc Ni, fcc Rh and α-rhombohedral B.", "The magnetic order is undecided, since the lowest states are too close to rank with confidence. DFT often gives a metal weak moments that the real one lacks, so this one's may not be real."]}, "run_times": {"relaxation_and_ground_state": ["The learned potential PET-OMat, first guess at the structure, which DFT may not use (5 atoms): 9 s on 4 vCPUs (AMD EPYC).", "r²SCAN single point, 14 runs: from 5 s (5 atoms, 432 k-points, light settings) to 28 s (5 atoms, 1,296 k-points, spin-polarised) on 4 vCPUs (Intel Xeon), summing to 3.0 min.", "r²SCAN relaxation (5 atoms, 588 k-points, 5 steps): 14 s on 4 vCPUs (Intel Xeon).", "r²SCAN single point with band energies (5 atoms, 1,296 k-points, bands at 506 k-points, spin-polarised): 14 s on 16 vCPUs (Intel Xeon).", "Together these used 17 vCPU-minutes."]}}